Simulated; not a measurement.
{"formula": "Ba2Ag3Ga", "space_group": "Imm2", "property": "Bader charges", "method": {"name": "r²SCAN, with Bader's analysis of the density", "program": "our DFT code", "known_error": "In our tests on over 100 crystals, our DFT code's and VASP's mean charges of an element differed by 0.01 e in the median, and by about 0.3 e at most, in perchlorates, where our DFT code's match a calculation with all the electrons."}, "notes": ["Sites are numbered by element in the order of the structure's list, and are given only where an element's atoms differ by 0.05 e or more.", "A Bader charge is not an oxidation state: in a salt it's usually smaller, and in an alloy it also counts how the atoms share the space.", "Our own script averages the atoms' charges, and gives any maximum of the density on a bond between two like atoms of a non-metal or metalloid to those atoms.", "Electrons between the atoms, as in an electride, count as an atom's unless the density has a maximum there.", "The remaining notes are on the crystal's structure and ground state.", "r²SCAN can give a metal moments that are too large, or that the real one lacks, and can choose the wrong order."], "structure": {"cell": {"a": 4.774, "b": 9.121, "c": 8.177}, "sites": [["Ba", "4d", 0, 0.2524, 0], ["Ag", "2a", 0, 0, 0.3185], ["Ag", "2a", 0, 0, 0.6648], ["Ag", "2b", 0, 0.5, 0.3492], ["Ga", "2b", 0, 0.5, 0.6742]], "relaxed_in": "r²SCAN", "starting_structure": "a calculated one, made by putting other elements into a structure from the Materials Project or the Crystallography Open Database and relaxing it with the learned potential PET-OMat"}, "values": {"mean_charges_e": {"Ba": 1.26, "Ag": -0.67, "Ga": -0.51}, "charges_of_unlike_sites_e": {"Ag1": -0.71, "Ag2": -0.63, "Ag3": -0.66}, "mean_basin_volumes_Å3": {"Ba": 29.3, "Ag": 30.3, "Ga": 28.6}}, "ground_state": {"method": "r²SCAN", "program": "our DFT code", "energy_above_hull_meV_per_atom": 50, "magnetic_order": "ferromagnetic", "kind_of_order_is_decided_in_this_method": false}, "run_times": {"this_property": ["Our DFT code, r²SCAN single point with Bader charges (6 atoms, 540 k-points, spin-polarised): 48 s on 16 vCPUs (AMD EPYC)."]}}